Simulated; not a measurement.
{"series": "Core levels after adsorption of the compounds MCp2 on bare Ge(100), with buckled dimers (p(2×2))", "what_changes": "the central atom M", "about": "These values are gathered from the members' own records, and the series may have further members that aren't given here. A pair of members is compared in the methods that have both. The methods disagree on it if two put it in opposite orders, each by more than any stated margin, and it's otherwise too close to tell if one is within that margin. Signs are counted likewise. A percentage is null where the mean size is within the margin. Agreement between methods doesn't show that they're right.", "quantities": [{"quantity": "shift of the named atom's line from the free molecule's, in eV", "methods_and_checks": ["Plane-wave PAW DFT in VASP 6.6.1, as the difference of total energies with and without a core hole, corrected on a surface for the hole's periodic images. Each functional takes the same structure, which r²SCAN+rVV10 in our DFT code relaxed, mostly from a learned potential's proposal. Each element's binding energies are tied to one measured line, so the functionals' agreement on their size shows little, and it's their changes between members that test them. The runs have a frozen core, and on our test molecules r²SCAN's 2p shifts of Al, Si, P and S were on average 6 to 7% larger than all-electron PySCF's, by up to 0.6 eV, and some metals' were off by as large a share or more. A small shift whose initial- and final-state parts nearly cancel can be off by a larger one. A member with unlike atoms of an element gives the sort that its note names. Unless the quantity names an element, that atom can be of another element from one member to the next, as the one that binds comes first. Outside metals each face has its own zero, its vacuum level, so a change of binding energy between faces includes that of their potentials, and spectra wouldn't show it as it stands. Members can differ in their site and coverage, and their own records have the known errors."], "members": [{"member": "MgCp2", "note": "2p3/2 of Mg in MgCp2, bonded to 7 C, and to Ge of the surface; counted from free MgCp2's Mg bonded to 10 C; its own record has a doubt; its sort is unchecked against measurements", "r²SCAN": -1.36, "HSE06": -1.37, "PBEsol": -1.46}, {"member": "RuCp2", "note": "3d5/2 of Ru in RuCp2, bonded to 9 C, and to Ge of the surface; counted from free RuCp2's Ru bonded to 10 C; its own record has a doubt; its sort is unchecked against measurements", "r²SCAN": -0.34, "HSE06": -0.4, "PBEsol": -0.45}], "agreement": {"margin": 0.1, "all methods": {"on_each_member's_sign": {"agree": 2, "disagree": 0}, "on_each_pair's_order": {"agree": 1, "disagree": 0}}, "HSE06 against r²SCAN": {"on_each_member's_sign": {"agree": 2, "disagree": 0}, "on_each_pair's_order": {"agree": 1, "disagree": 0}, "mean_difference": -0.035, "mean_absolute_difference_as_percent_of_the_mean_size": 4.1, "mean_absolute_difference_in_changes_between_members_as_percent_of_their_mean_size": 4.9}, "PBEsol against r²SCAN": {"on_each_member's_sign": {"agree": 2, "disagree": 0}, "on_each_pair's_order": {"agree": 1, "disagree": 0}, "mean_difference": -0.105, "mean_absolute_difference_as_percent_of_the_mean_size": 12.4, "mean_absolute_difference_in_changes_between_members_as_percent_of_their_mean_size": 1.0}}}, {"quantity": "C 1s binding energy from the clean face's vacuum level, in eV", "methods_and_checks": ["Plane-wave PAW DFT in VASP 6.6.1, as the difference of total energies with and without a core hole, corrected on a surface for the hole's periodic images. Each functional takes the same structure, which r²SCAN+rVV10 in our DFT code relaxed, mostly from a learned potential's proposal. Each element's binding energies are tied to one measured line, so the functionals' agreement on their size shows little, and it's their changes between members that test them. The runs have a frozen core, and on our test molecules r²SCAN's 2p shifts of Al, Si, P and S were on average 6 to 7% larger than all-electron PySCF's, by up to 0.6 eV, and some metals' were off by as large a share or more. A small shift whose initial- and final-state parts nearly cancel can be off by a larger one. A member with unlike atoms of an element gives the sort that its note names. Unless the quantity names an element, that atom can be of another element from one member to the next, as the one that binds comes first. Outside metals each face has its own zero, its vacuum level, so a change of binding energy between faces includes that of their potentials, and spectra wouldn't show it as it stands. Members can differ in their site and coverage, and their own records have the known errors."], "members": [{"member": "MgCp2", "note": "1s of C in MgCp2, bonded to H and 2 C, and to Ge of the surface; its own record has a doubt; its sort is unchecked against measurements", "r²SCAN": 289.28, "HSE06": 289.28, "PBEsol": 289.3}, {"member": "RuCp2", "note": "1s of C in RuCp2, bonded to H and 2 C, and to Ge of the surface; its own record has a doubt; its sort is unchecked against measurements", "r²SCAN": 288.97, "HSE06": 289.0, "PBEsol": 289.06}], "agreement": {"margin": 0.1, "all methods": {"on_each_member's_sign": {"agree": 2, "disagree": 0}, "on_each_pair's_order": {"agree": 1, "disagree": 0}}, "HSE06 against r²SCAN": {"on_each_member's_sign": {"agree": 2, "disagree": 0}, "on_each_pair's_order": {"agree": 1, "disagree": 0}, "mean_difference": 0.015, "mean_absolute_difference_as_percent_of_the_mean_size": 0.0, "mean_absolute_difference_in_changes_between_members_as_percent_of_their_mean_size": 9.7}, "PBEsol against r²SCAN": {"on_each_member's_sign": {"agree": 2, "disagree": 0}, "on_each_pair's_order": {"agree": 1, "disagree": 0}, "mean_difference": 0.055, "mean_absolute_difference_as_percent_of_the_mean_size": 0.0, "mean_absolute_difference_in_changes_between_members_as_percent_of_their_mean_size": 22.6}}}, {"quantity": "shift from the substrate's own line, of a surface atom that the species has changed, in eV", "methods_and_checks": ["Plane-wave PAW DFT in VASP 6.6.1, as the difference of total energies with and without a core hole, corrected on a surface for the hole's periodic images. Each functional takes the same structure, which r²SCAN+rVV10 in our DFT code relaxed, mostly from a learned potential's proposal. Each element's binding energies are tied to one measured line, so the functionals' agreement on their size shows little, and it's their changes between members that test them. The runs have a frozen core, and on our test molecules r²SCAN's 2p shifts of Al, Si, P and S were on average 6 to 7% larger than all-electron PySCF's, by up to 0.6 eV, and some metals' were off by as large a share or more. A small shift whose initial- and final-state parts nearly cancel can be off by a larger one. A member with unlike atoms of an element gives the sort that its note names. Unless the quantity names an element, that atom can be of another element from one member to the next, as the one that binds comes first. Outside metals each face has its own zero, its vacuum level, so a change of binding energy between faces includes that of their potentials, and spectra wouldn't show it as it stands. Members can differ in their site and coverage, and their own records have the known errors."], "members": [{"member": "MgCp2", "note": "3d5/2 of surface Ge bonded to 3 Ge, and to C of the species; its own record has a doubt; its sort is unchecked against measurements", "r²SCAN": 0.11, "HSE06": 0.14, "PBEsol": 0.11}, {"member": "RuCp2", "note": "3d5/2 of surface Ge bonded to 3 Ge, and to C of the species; its own record has a doubt; its sort is unchecked against measurements", "r²SCAN": -0.06, "HSE06": -0.04, "PBEsol": -0.06}], "agreement": {"margin": 0.1, "all methods": {"on_each_member's_sign": {"agree": 1, "disagree": 0, "too_close_to_tell": 1}, "on_each_pair's_order": {"agree": 1, "disagree": 0}}, "HSE06 against r²SCAN": {"on_each_member's_sign": {"agree": 1, "disagree": 0, "too_close_to_tell": 1}, "on_each_pair's_order": {"agree": 1, "disagree": 0}, "mean_difference": 0.025, "mean_absolute_difference_as_percent_of_the_mean_size": null, "mean_absolute_difference_in_changes_between_members_as_percent_of_their_mean_size": 5.9}, "PBEsol against r²SCAN": {"on_each_member's_sign": {"agree": 1, "disagree": 0, "too_close_to_tell": 1}, "on_each_pair's_order": {"agree": 1, "disagree": 0}, "mean_difference": 0.0, "mean_absolute_difference_as_percent_of_the_mean_size": null, "mean_absolute_difference_in_changes_between_members_as_percent_of_their_mean_size": 0.0}}}]}